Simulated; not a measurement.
{"property": "XPS core-level shifts at a defect", "host": "hafnon, HfSiO₄", "formula": "HfSiO4", "space_group": "I4_1/amd", "defect": "F on a site of O next to P on a site of Si", "symbol": "F_O–P_Si(0)", "charge": 0, "series": ["Core-level shifts of F in hafnon, HfSiO₄", "Core-level shifts of P in hafnon, HfSiO₄", "Core-level shifts of the host's atoms around a guest on a site of O next to P on a site of Si in hafnon, HfSiO₄"], "method": "Every value is calculated by DFT, and not measured, in the plane-wave PAW program VASP 6.6.1. The cell has 180 sites, on a lattice from r²SCAN in our DFT code, with one mean-value k-point, a cutoff of 410 eV and the PAW files F, Hf_sv_GW, O, P_GW and Si_GW. The start is the lowest state of this charge in an earlier search of many sites, shapes and spins, in r²SCAN and HSE06. Its relaxation is in the meta-GGA r²SCAN, as a closed shell. That state's bonds, charges and core levels are used to choose at most three atoms, within 5.5 Å of the defect. On that structure, r²SCAN, the screened hybrid HSE06 and the GGA PBEsol give each one's binding energy as the difference of two total energies (ΔSCF), without and with a whole core hole. Its electron leaves the cell, the valence electrons relax, and the atoms and the other core electrons are held. The hole has no spin, and there is no spin–orbit coupling. Such an energy holds a constant of the PAW file, so only its shift is given, from a reference in the same supercell. Our own code aligns each cell with the perfect one by its far atoms' core levels, and takes out the potential of a charged defect's images, as Kumagai and Oba's point charges (Phys. Rev. B 89, 195205) in the crystal's calculated static permittivity. Bader charges are from critic2, with the smooth valence density summed in the whole density's basins, so they can differ from all-electron ones. The warm-ups start from neutral atoms' density, which in a charged cell draws a harmless warning from VASP's mixer (BRMIX).", "definitions": "A positive shift is to a higher binding energy. It's that between two peaks of one sample, with one Fermi level, in the limit of few defects. A defect that moves the Fermi level also moves all the peaks together, which isn't counted. A charged defect's own potential is counted, with no screening by free carriers or by a nearby defect of the other sign. The initial-state part is from the Kohn–Sham core level in the ground state, and the screening part is the rest, which is negative where the electrons screen the hole better than at the reference. The final state is the one that an SCF with a closed shell reached, and there are no satellites, widths or intensities. Few atoms lie beside a dilute defect, so a shift doesn't show that its peak could be seen. A small v is a vacancy.", "lab_check": "This method missed its lab check, whose mark was a mean miss of 25%. On 36 shifts of a host's atom with one or two known bonds changed, r²SCAN's mean miss was 0.63 eV, or 56% of the measured shifts' mean size (59% in HSE06 and 52% in PBEsol). Of the 34 that were measured at 0.3 eV or more, it gave 33 the right sign and 1 almost no shift, but it gave the smaller shift of Si–H in silicon the wrong sign. All are lines of O, C, Si, Ge or As, so no metal's line was checked, and none was measured at a lone defect in a bulk crystal. They are of the same bond at a surface, at an interface or in a film, where its strain, screening and charge differ. Our shift was too large in 13 of the 14 where our defect was charged (mostly O–H), and too small in 15 of the 22 where it was neutral. On 6 shifts between two forms of a guest, mostly in heavily doped or implanted samples, r²SCAN's mean miss was 2.55 eV (89%), with every sign right. Most of that miss is from two shifts in SiO₂ between forms of opposite charge, which it made about 2.5 times too large.", "known_error": "In our tests in r²SCAN, a cell about twice as large moved 35 shifts at 16 charged defects by a mean 0.02 eV (1.5% of their mean size) and at most 0.08, and 12 shifts at 6 neutral ones by a mean 0.04 eV (6%) and at most 0.15, at a deep defect in silicon. A cutoff of 600 eV with harder PAW files for the light elements moved 20 shifts by a mean 0.01 eV (0.7%). Like atoms' core levels in the perfect cells differ by up to 0.04 eV, and mostly by under 0.01, so a shift of under 0.1 eV means little. Searching 61 defects again, with three times the random moves, found a lower state at 7 of their 183 stable charges (4%).", "notes": ["In our tests on a few gas molecules, the frozen core of this PAW file for P made P 2p shifts about 8% larger than all-electron ΔSCF's in PySCF.", "In our tests on a few gas molecules, this PAW file for Hf, with its frozen core, made Hf 4f shifts from the HfO₂ molecule's line about 0.3 eV (19%) larger than all-electron ΔSCF's in PySCF."], "lines": [{"line": "F 1s", "atom": "F1", "which": "the defect's own F", "neighbours_in_r²SCAN": "2 Hf at 2.06 to 2.20 Å and 2 O at 2.38 to 2.46 Å", "Bader_charge_in_r²SCAN_e": -0.75, "against": "the line of F_O(+1) in the same crystal", "shift_eV": {"r²SCAN": -3.25, "HSE06": -3.26, "PBEsol": -3.1}, "agreement_between_methods": "The three methods agree on the sign. They span 0.16 eV, or 5% of their mean size.", "parts_in_r²SCAN_eV": {"initial_state": -2.89, "screening": -0.36}, "alignment_and_images_included_in_r²SCAN_eV": -0.27, "reference_sites_in_r²SCAN": [{"neighbours": "1 Si at 1.68 Å and 2 Hf at 2.28 to 2.52 Å", "Bader_charge_e": -0.86}]}, {"line": "P 2p", "atom": "P2", "which": "the defect's own P", "neighbours_in_r²SCAN": "3 O at 1.57 to 1.59 Å and 1 Si at 2.33 Å", "Bader_charge_in_r²SCAN_e": 2.29, "against": "the line of P_Si(+1) in the same crystal", "shift_eV": {"r²SCAN": -2.52, "HSE06": -2.49, "PBEsol": -2.31}, "agreement_between_methods": "The three methods agree on the sign. They span 0.21 eV, or 9% of their mean size.", "parts_in_r²SCAN_eV": {"initial_state": -2.2, "screening": -0.32}, "alignment_and_images_included_in_r²SCAN_eV": -0.27, "reference_sites_in_r²SCAN": [{"neighbours": "4 O at 1.54 Å", "Bader_charge_e": 3.75}]}, {"line": "Hf 4f", "atom": "Hf7", "which": "the Hf whose bonds the defect changes most, or one of several such, which is on or near a site of its own, 2.2 Å from the nearest part of the defect", "neighbours_in_r²SCAN": "7 O at 2.10 to 2.26 Å and 1 F at 2.20 Å", "Bader_charge_in_r²SCAN_e": 2.77, "against": "the line of Hf in the perfect crystal", "shift_eV": {"r²SCAN": 0.1, "HSE06": 0.13, "PBEsol": 0.1}, "agreement_between_methods": "The three methods don't settle the sign, as at least one is within 0.1 eV of zero. They span 0.03 eV, or 27% of their mean size.", "parts_in_r²SCAN_eV": {"initial_state": 0.11, "screening": -0.01}, "alignment_and_images_included_in_r²SCAN_eV": 0.01, "reference_sites_in_r²SCAN": [{"neighbours": "8 O at 2.12 to 2.26 Å", "Bader_charge_e": 2.74}]}], "structure_in_r²SCAN": {"shape": "One F lies on a 3-fold site of O, with 2 Hf at 2.06 to 2.20 Å and 2 O at 2.38 to 2.46 Å. One P lies between the sites, with 3 O at 1.57 to 1.59 Å and 1 Si at 2.33 Å. A 4-fold site of Si is empty, 1.76 Å from the F and 1.09 Å from the P. Those two atoms are 2.82 Å apart.", "largest_force_eV_per_Å": 0.01, "triplet_above_the_closed_shell_at_this_structure_and_k_point_eV": 4.41, "nearest_and_most_shifted_atoms": {"columns": "atom, x, y and z (Å from the defect's middle), Bader charge (e), and initial-state shift (eV; F 1s, Hf 4f, O 1s, P 2p and Si 2p) from its own site in the perfect crystal, or for one of the defect's own atoms from its reference", "rows": ["F1 0.001 1.195 0.943 -0.75 -2.89", "P2 0.000 -1.093 -0.703 +2.29 -2.20", "O3 0.001 -1.265 0.861 -1.46 +0.76", "O4 -1.177 -0.204 -1.307 -1.45 +0.47", "O5 1.178 -0.207 -1.309 -1.45 +0.47", "Hf6 -0.002 3.233 1.275 +2.75 +0.05", "Hf7 -0.002 -0.076 2.744 +2.77 +0.11", "Si8 0.000 -3.209 -1.678 +3.15 -0.01", "O9 -0.009 1.987 3.189 -1.48 -0.03", "O10 -0.002 -2.175 -3.000 -1.44 -0.16", "O11 1.246 -3.543 -0.623 -1.46 -0.25", "O12 -1.244 -3.547 -0.623 -1.46 -0.25", "O13 -2.059 -0.086 2.326 -1.48 +0.01", "O14 2.060 -0.089 2.325 -1.48 +0.02", "O15 -1.212 3.171 -0.637 -1.48 +0.01", "O16 1.210 3.171 -0.639 -1.48 +0.00", "O17 -0.001 -4.519 -2.777 -1.45 -0.51", "Hf18 -0.003 -3.397 -4.725 +2.73 -0.29", "O19 -0.001 1.129 -5.172 -1.48 +0.19"]}, "references": {"F_O(+1)": "One F lies on a 3-fold site of O, with 1 Si at 1.68 Å and 2 Hf at 2.28 to 2.52 Å.", "P_Si(+1)": "One P lies on a 4-fold site of Si, with 4 O at 1.54 Å."}, "primitive_cell_Å": ["3.2906 3.2906 2.9854", "-3.2906 -3.2906 2.9854", "3.2906 -3.2906 -2.9854"], "supercell_matrix": [[3, 1, 1], [-1, 0, 2], [-2, -3, -2]], "nearest_image_Å": 13.7}, "run_times": ["r²SCAN relaxation in VASP, with core levels and a triplet's single point, 3 runs (180 atoms): 1,446 to 2,757 s each on 16 vCPUs (AMD EPYC, Intel Xeon).", "r²SCAN relaxation of the perfect cell in VASP, with core levels (180 atoms): 632 s on 16 vCPUs (AMD EPYC).", "r²SCAN single point in VASP, and its Bader charges in critic2, 4 runs (180 atoms): 310 to 620 s each on 16 vCPUs (AMD EPYC, Intel Xeon).", "r²SCAN single points without a core hole and with each, in VASP, from a semilocal warm-up, 5 runs (180 atoms): 662 to 1,353 s each on 16 vCPUs (AMD EPYC, Intel Xeon).", "HSE06 single point without a core hole, in VASP, from a semilocal warm-up, 4 runs (180 atoms): 2,111 to 2,858 s each on 16 vCPUs (AMD EPYC, Intel Xeon).", "HSE06 single point with a core hole, in VASP, from a semilocal warm-up, 7 runs (180 atoms): 1,845 to 3,830 s each on 16 vCPUs (AMD EPYC, Intel Xeon).", "PBEsol single points without a core hole and with each, in VASP, from a semilocal warm-up, 5 runs (180 atoms): 298 to 907 s each on 16 vCPUs (AMD EPYC).", "PBEsol single point without a core hole, in VASP, from a semilocal warm-up (180 atoms): 259 s on 16 vCPUs (AMD EPYC)."]}